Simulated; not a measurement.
{"formula": "BaYAgSe3", "space_group": "Cmcm", "property": "point defect", "of": {"defect": "Fe on Y's site"}, "method": {"name": "HSE06 supercell at one k-point, with the atoms held where r²SCAN+rVV10 left them after a search in PBEsol, and corrected for its size", "program": "VASP 6.6.1, with our DFT code for the band gap and the permittivities, and pydefect 0.10.1 for the correction", "known_error": "Twelve levels of V to Ni in five semiconductors, none an oxide or halide, lay 0.2 eV too near the valence band on average and up to 0.75."}, "notes": ["Charges from +1 to −3 were calculated, in a supercell of 48 atoms whose images lie 9.5 Å apart. There, at one mean-value k-point, away from Γ, VASP relaxed 24 defect structures with PBEsol, and then, with r²SCAN+rVV10, the best at each charge that the defect held. A relaxation stops, often at its first step in the second functional, once it is predicted to gain under 4 meV more in the first or 8 meV in the second, and that gain is counted. One that runs out of steps may have up to 50 meV left. The size correction (after Kumagai and Oba) uses a static permittivity of 12.8 to 16.5 by axis.", "Where Fe has a partly filled d or f shell, its levels are less sure, since its structures and spins are r²SCAN's, and a hybrid too can misplace such a shell.", "The remaining notes are on the crystal's structure and ground state.", "r²SCAN+rVV10 puts Cu's and Ag's filled d levels too high, so such a compound's gap is typically 0.6 to 1.1 eV too narrow, and can close."], "caution": "Some of these results are doubtful; see the notes after them.", "structure": {"cell": {"a": 4.253, "b": 14.098, "c": 10.678}, "sites": [["Ag", "4c", 0, 0.4682, 0.25], ["Ba", "4c", 0, 0.7503, 0.25], ["Y", "4a", 0, 0, 0], ["Se", "4c", 0, 0.0787, 0.25], ["Se", "8f", 0, 0.3629, 0.0494]], "relaxed_in": "r²SCAN+rVV10", "starting_structure": "a measured one from the Crystallography Open Database"}, "values": {"host_band_gap_eV": 2.07, "stable_charges": [0, -1], "transition_levels": [{"charges": "0/-1", "above_valence_band_eV": 0.37, "below_conduction_band_eV": 1.7}]}, "ground_state": {"method": "r²SCAN+rVV10", "program": "our DFT code", "energy_above_hull_meV_per_atom": 0, "magnetic_order": "none"}, "notes_on_the_results": {"notes": ["VASP then ran HSE06 on three of the defect's structures and on the perfect cell, with the atoms held. Those are the states that were stable in r²SCAN or might become so, and the hybrid hasn't tested any other charge. The valence-band top is the perfect cell's highest level, moved by r²SCAN's step from its k-point to the true top, and the gap of 2.1 eV is HSE06's by our DFT code.", "As the Fermi level rises through the gap, the defect's charge goes from 0 to −1. (0/−1) lies 0.37 eV above the valence-band top and 1.70 eV below the conduction-band bottom. No positive state was found to be stable in the gap.", "Counting from the valence-band top, the study from r²SCAN+rVV10's energies, in the same gap, has (0/−1) at 0.76 eV.", "At a charge of −1, with four unpaired electrons and 95% of the atoms' spin on one Fe, it has 6 Se at 2.70 to 2.92 Å and 4 Ag at 3.47 to 3.50 Å, where Y had 6 Se at 2.89 to 2.92 Å and 4 Ag at 3.44 Å. At a charge of 0, with five unpaired electrons and 86% of the atoms' spin on one Fe, it has 6 Se at 2.70 to 2.77 Å and 4 Ag at 3.50 Å, where Y had 6 Se at 2.89 to 2.92 Å and 4 Ag at 3.44 Å.", "Places off the site weren't searched at a charge of −1, and so small an ion may lie lower at one. Only the nearest neighbours are listed, so longer bonds may be left out."]}, "run_times": {"this_property": ["Our DFT code, r²SCAN single point, 2 runs (12 atoms): 15 s (48 k-points) and 25 s (144 k-points) on 4 vCPUs (AMD EPYC).", "Our DFT code, r²SCAN single point with band energies (12 atoms, 48 k-points, bands at 52 k-points): 10 s on 16 vCPUs (AMD EPYC).", "Our DFT code, r²SCAN single point with band energies, 2 runs (12 atoms): 11 s (48 k-points, bands at 8 k-points) and 13 s (81 k-points, bands at 4 k-points) on 4 vCPUs (AMD EPYC).", "Our DFT code, HSE06 single point (12 atoms, 48 k-points): 1.8 min on 16 vCPUs (AMD EPYC).", "Our DFT code, r²SCAN DFPT Γ-point phonons, permittivity and Born charges with their ground state (12 atoms, 81 k-points, further k-points of its own for the field's response): 76 s on 16 vCPUs (AMD EPYC).", "pydefect, finite-size charge corrections, 25 runs: 2 to 3 s each on 4 vCPUs, summing to 54 s.", "Its runs, timed or not, include those on the perfect crystal, and the semilocal search for the defect's structures."]}}